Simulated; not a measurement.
{"formula": "Fr2PtSb", "space_group": "Amm2", "property": "electric field gradients and quadrupole couplings", "method": {"name": "r²SCAN+rVV10", "program": "dft", "known_error": "These runs use the DFT code's usual PAW data, as the ground state did."}, "notes": ["The gradients are for atoms at rest. Vzz is the tensor's principal value of largest size. A coupling is the size of eQVzz/h, for the isotope's tabulated quadrupole moment Q (Stone, IAEA, INDC(NDS)-0833, 2021). A site's number counts its element's sites in the structure's order.", "Spin–orbit coupling is left out, which can move the gradients at and beside Pt and Sb. In our tests it moved some heavy elements' by next to nothing, and Bi's in Bi₂Se₃ by over half.", "We haven't compared a gradient at Fr1, Fr2 and Pt with measurement, so the known error doesn't cover it.", "The gradients are those of the magnetic state, whose order, uneven filling of the orbitals or slight distortion can give a site a gradient or an asymmetry that the structure's symmetry forbids. Where it makes a site's atoms differ, the largest is given. An NQR line leaves out the hyperfine field of that order, which would split it.", "The remaining notes are on the crystal's structure and ground state.", "Nearly all the compounds of Fr from which the hull is built are copies of like elements' compounds, so a missing competing phase is likelier than usual.", "r²SCAN+rVV10 can give a metal moments that are too large, or that the real one lacks, and can choose the wrong order."], "caution": "Some of these results are doubtful; see the notes after them.", "structure": {"cell": {"a": 7.132, "b": 11.935, "c": 7.774}, "sites": [["Fr", "4d", 0, 0.1632, 0], ["Fr", "4e", 0.5, 0.1724, 0.3918], ["Pt", "4c", 0.2989, 0, 0.7016], ["Sb", "2a", 0, 0, 0.5193], ["Sb", "2b", 0.5, 0, 0.9759]], "relaxed_in": "r²SCAN+rVV10", "starting_structure": "a guess, made by putting other elements into another crystal's structure, with its cell estimated from like compounds, by learned potentials and a fit to DFT's volumes"}, "values": {"sites": {"Fr1": {"Vzz_1e21_V_per_m2": 13.0, "asymmetry": 0.88}, "Fr2": {"Vzz_1e21_V_per_m2": -15.9, "asymmetry": 0.91}, "Pt": {"Vzz_1e21_V_per_m2": -33.5, "asymmetry": 0.03, "Vzz_axis": "towards a neighbouring Sb"}, "Sb1": {"Vzz_1e21_V_per_m2": 16.7, "asymmetry": 0.83, "isotope": "121Sb", "quadrupole_coupling_size_MHz": 220, "highest_NQR_line_MHz": 59.7}, "Sb2": {"Vzz_1e21_V_per_m2": 12.2, "asymmetry": 0.74, "isotope": "121Sb", "quadrupole_coupling_size_MHz": 160, "highest_NQR_line_MHz": 44.1}}}, "ground_state": {"method": "r²SCAN+rVV10", "program": "dft", "energy_above_hull_meV_per_atom": 24, "magnetic_order": "antiferromagnetic"}, "notes_on_the_results": {"notes": ["Among the atoms of Pt, Vzz lies along 2 different directions.", "By Löwdin's projections in the DFT code, Pt's d orbitals hold 9.28 electrons, and dxy + dx²−y² − (dxz + dyz)/2 − dz² is +0.33, with z along the axis of Vzz. These counts move charge from anions to cations, so they compare only between sites with like neighbours, and to about 0.03 electron. A positive imbalance makes Vzz more positive, but uneven p orbitals, which aren't counted, often outweigh it.", "The gradient at Pt is what is left of large parts that cancel.", "At Fr1, Fr2, Sb1 and Sb2, a coarser mesh of k-points may change the gradient by up to a quarter, or by 0.04 × 10²¹ V/m² where it is small.", "Where the asymmetry is near 1, Vzz's sign and axis say little.", "The remaining notes are on the crystal's structure and ground state.", "Spin–orbit coupling takes the ground state's density of states at the Fermi level from 0.27 to 0.37 per eV per atom."]}, "run_times": {"this_property": ["r²SCAN+rVV10 single point with electric field gradients (16 atoms, 288 k-points, spin-polarised): 12 min on 16 vCPUs (Intel Xeon).", "r²SCAN+rVV10 single point with electric field gradients on a coarser k-mesh as a check (16 atoms, 150 k-points, spin-polarised): 2.3 min on 16 vCPUs (Intel Xeon).", "r²SCAN+rVV10 single point (16 atoms, 150 k-points, spin-polarised): 82 s on 16 vCPUs (AMD EPYC).", "Together these used 4.1 vCPU-hours."]}}